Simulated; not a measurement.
{"material": "amorphous SiO₂/largely crystalline HfO₂ with an oxide layer of 50% B and 50% Ca, at 10.9×10¹⁴ cations/cm²", "family": "thinner and thicker dipole layers between amorphous silica and largely crystalline hafnia", "design": {"dopant": "B", "codopant": "Ca", "share": 50, "cations": 12}, "added_cations_1e14_per_cm2": {"B": 5.44, "Ca": 5.44}, "method": "Learned potentials made this structure. NEP89 quenched the two films, and PET-MAD relaxed them, and then, with every mass set to 25 u, melted the middle of the stack at 5000 K, held it at 3200 K for 4.5 ps, cooled it to 1400 K in 9 ps and then to 100 K, and relaxed it. r²SCAN at 500 eV (PAW, Γ point, dipole correction) then relaxed it for up to 12 steps, towards 0.12 eV/Å. Atoms tagged 0 stayed where the potentials put them, and those tagged 2 moved as one body. The undoped stacks' and crystalline oxides' values were calculated beforehand in the DFT code, with the same PAW files. A threshold shift is the vacuum step of a blank, which is the same stack with a layer of HfO₂, less this stack's. The blank's layer has as many cations as this one. What HSE06 adds to the blank is taken from a blank with eight. No cell was tested for whether bonds still join the silica to the hafnia.", "check_against_measurements": "At this dose the method failed its check. With La, Al and Y, mean shifts from the blank were 0.37 V off, where predicting no shift gives 0.29, though the three came out in the measured order. From the stack with no layer, which wasn't the check's zero, they were 0.20 V off. The measured values were interpolated or scaled from other doses, and the other elements and quantities are unchecked at this one. No measured shift was compared for B. No measured shift was compared for Ca.", "limits": "There is no silicon channel, gate metal or fixed charge, and the layer was put at the interface by hand. The potentials have no explicit long-range electrostatics. PET-MAD's energies favour large dipoles more than r²SCAN's do, so it probably exaggerates differences between layers. The slab's free faces can set its gap. The melt's height is fixed by an assumed volume for each oxide, which the added thickness mostly repeats.", "note": "This is one small glass. Its step scatters from glass to glass by 0.6 to 1.2 V, depending on the layer, so only the mean of many is a prediction. A state's shares are as the DFT code divides it among the atoms, and another division would give other shares.", "zero_of_the_shifts": "The blank only adds HfO₂ to HfO₂, which should shift nothing, yet its vacuum step lies 0.41 ± 0.05 V from that of the stack with no layer, for an unknown cause. So the zero of these shifts is unsure by about that much, and those from the blank were mostly more negative than the measured ones.", "threshold_shift_of_all_cells_V": {"mean": -0.853, "standard_error": 0.074, "cells": 128, "mean_from_the_stack_with_no_layer": -0.443}, "r2SCAN": {"vacuum_step_hafnia_less_silica_eV": -1.724, "slab_gap_eV": 3.725, "highest_filled_state_shares": {"Si": 0.04, "O": 0.94, "Hf": 0.0, "B": 0.0, "Ca": 0.02}, "lowest_empty_state_shares": {"Si": 0.0, "O": 0.4, "Hf": 0.59, "B": 0.0, "Ca": 0.0}, "threshold_shift_V": 0.066, "largest_force_left_eV_per_angstrom": 0.11, "dopants": {"B": {"effective_coordination_number": 2.38, "oxygen_bond_angstrom": 1.313, "share_of_its_oxygens_on_Si": 0.07, "share_of_its_oxygens_on_Hf": 0.53}, "Ca": {"effective_coordination_number": 4.79, "oxygen_bond_angstrom": 2.31, "share_of_its_oxygens_on_Si": 0.3, "share_of_its_oxygens_on_Hf": 0.48}}, "Si_O_Si_bridges": 44, "oxygens_on_one_Si": 8, "O_O_bonds": 0}, "structure_from_the_learned_potentials": {"cell_angstrom": [10.5, 10.5, 30.0], "elements": "Si O Si Si Si O O O O Si O O Si O O O O O Si O O Si O O Si Si O Si O Si O O O O Si O O Si O Si O O O Si Si O Si Si Si O Si O O O Si O O O O O O O O Si O O O O O Si O O Hf O Hf O O O O O O Hf O O O Hf Hf O Hf O O Hf Hf Hf O O Hf O Hf O O Hf Hf Hf O Hf O O O Hf O O Hf Hf Hf O O O O O O Hf O O Hf O O O O O O O O O O Hf O O Hf Hf O O O O O O O O B O O B Ca O Ca Ca O O B O B O B O Ca B O Ca O O Ca", "tags": "000010011100010000011100110110011101101110000110110000111001101111001000221212122212212122222111211121122122221122122121122111222221111112111111111111111111111111111111111", "positions_angstrom": [[8.664, 9.329, 6.396], [10.185, 8.838, 6.335], [7.684, 6.596, 6.249], [7.259, 2.282, 8.674], [10.48, 7.644, 12.264], [2.057, 10.131, 6.317], [5.978, 1.662, 7.881], [2.782, 5.437, 11.39], [4.476, 7.43, 12.042], [2.822, 2.392, 9.222], [9.453, 3.037, 5.402], [3.985, 9.291, 7.792], [4.941, 5.082, 6.422], [9.951, 10.268, 9.64], [10.035, 4.465, 7.651], [1.264, 8.725, 8.38], [8.048, 9.364, 7.916], [1.68, 3.224, 8.448], [7.469, 8.053, 8.715], [3.417, 9.835, 12.722], [3.564, 7.292, 9.617], [1.885, 9.993, 12.279], [6.226, 5.941, 5.906], [8.746, 0.332, 5.785], [5.297, 4.373, 9.324], [3.97, 6.386, 10.898], [8.416, 2.32, 7.559], [9.152, 0.778, 10.638], [4.191, 3.21, 9.465], [5.539, 1.998, 6.335], [4.389, 0.881, 6.065], [6.574, 9.318, 17.255], [8.471, 10.491, 18.758], [7.784, 1.392, 9.943], [3.386, 0.126, 7.106], [2.334, 2.033, 10.712], [0.547, 4.933, 10.114], [2.026, 5.938, 6.269], [7.831, 8.016, 10.24], [4.659, 9.08, 11.982], [6.778, 3.714, 9.272], [6.88, 1.986, 5.412], [7.811, 8.13, 5.647], [4.512, 8.522, 9.093], [0.859, 4.606, 8.565], [10.178, 2.048, 10.856], [1.055, 2.164, 11.681], [1.22, 8.806, 6.759], [1.227, 5.044, 11.584], [5.232, 5.404, 10.578], [9.922, 4.499, 6.022], [8.8, 5.603, 5.626], [1.813, 5.718, 7.87], [5.887, 7.891, 8.574], [9.669, 10.382, 17.603], [1.109, 3.625, 12.369], [9.103, 7.848, 13.012], [4.932, 5.23, 8.025], [3.539, 5.602, 5.803], [1.799, 9.823, 10.681], [1.237, 0.925, 12.756], [0.9, 5.006, 5.506], [4.693, 9.491, 10.396], [0.61, 9.152, 9.781], [0.131, 7.88, 10.659], [0.538, 6.148, 12.513], [4.967, 3.49, 6.111], [1.839, 7.519, 6.016], [0.855, 5.314, 17.232], [8.409, 1.913, 5.988], [7.998, 6.759, 7.863], [3.024, 1.074, 8.35], [6.192, 5.288, 23.072], [7.304, 3.538, 22.782], [4.356, 0.025, 20.48], [10.025, 0.036, 22.584], [5.98, 3.553, 18.98], [7.634, 1.789, 24.596], [5.863, 5.306, 20.919], [4.825, 1.786, 24.548], [10.024, 3.531, 22.58], [3.528, 0.036, 24.171], [6.447, 1.32, 17.27], [2.055, 0.035, 22.779], [7.305, 0.041, 22.783], [4.498, 6.984, 20.545], [0.94, 1.786, 23.061], [3.124, 3.563, 18.898], [0.942, 8.786, 23.064], [2.383, 8.787, 24.594], [2.383, 1.788, 24.587], [8.78, 3.536, 24.169], [0.942, 5.284, 23.062], [9.703, 3.551, 20.49], [6.705, 5.395, 13.2], [5.901, 0.031, 19.093], [6.193, 8.79, 23.07], [5.606, 5.427, 17.23], [9.823, 7.131, 20.497], [3.84, 2.73, 15.765], [4.776, 0.039, 22.588], [1.83, 5.184, 19.073], [9.975, 6.776, 17.188], [8.779, 0.038, 24.171], [7.636, 5.287, 24.598], [2.005, 1.851, 19.234], [10.077, 1.787, 24.541], [4.826, 5.287, 24.547], [2.054, 7.036, 22.78], [6.189, 1.789, 23.072], [5.941, 8.702, 20.91], [9.8, 8.932, 16.958], [3.528, 7.035, 24.172], [3.526, 3.536, 24.171], [9.849, 10.5, 20.539], [10.022, 7.035, 22.58], [4.826, 8.786, 24.544], [0.6, 8.849, 20.928], [2.383, 5.286, 24.593], [0.582, 3.47, 19.054], [5.904, 1.832, 20.927], [8.782, 7.036, 24.172], [7.636, 8.792, 24.598], [8.642, 1.745, 20.688], [4.535, 3.645, 20.474], [3.39, 1.854, 20.77], [4.775, 7.036, 22.587], [10.078, 5.284, 24.537], [4.775, 3.536, 22.589], [2.055, 3.538, 22.776], [10.078, 8.781, 24.54], [8.444, 3.365, 18.746], [8.597, 8.832, 20.684], [8.625, 5.305, 20.398], [3.439, 8.693, 20.415], [7.13, 8.712, 19.233], [0.63, 5.311, 20.86], [7.304, 7.04, 22.788], [7.109, 1.877, 19.302], [7.378, 5.213, 18.719], [3.287, 5.362, 20.663], [0.71, 1.658, 20.894], [7.89, 0.615, 14.778], [1.715, 2.136, 16.977], [3.181, 0.288, 18.822], [8.801, 0.21, 12.083], [8.195, 2.849, 15.656], [0.96, 8.832, 12.973], [1.439, 7.938, 15.677], [0.42, 7.255, 15.323], [0.618, 7.094, 18.915], [2.789, 2.443, 16.362], [7.128, 7.38, 12.152], [0.418, 0.21, 18.652], [9.999, 3.458, 16.936], [9.478, 9.736, 14.112], [6.018, 9.393, 12.711], [2.33, 8.624, 16.215], [6.365, 4.201, 13.278], [6.013, 3.004, 13.493], [6.229, 0.039, 17.639], [3.614, 6.493, 18.36], [4.922, 6.293, 17.974], [8.469, 7.207, 18.762], [5.981, 3.313, 16.115], [8.396, 1.53, 15.614], [9.495, 1.065, 16.506], [6.83, 0.934, 12.862], [8.561, 5.384, 17.073], [5.828, 7.033, 18.874], [2.117, 8.859, 18.569]]}, "structure_after_r2SCAN": {"cell_angstrom": [10.5, 10.5, 30.0], "elements": "Si O Si Si Si O O O O Si O O Si O O O O O Si O O Si O O Si Si O Si O Si O O O O Si O O Si O Si O O O Si Si O Si Si Si O Si O O O Si O O O O O O O O Si O O O O O Si O O Hf O Hf O O O O O O Hf O O O Hf Hf O Hf O O Hf Hf Hf O O Hf O Hf O O Hf Hf Hf O Hf O O O Hf O O Hf Hf Hf O O O O O O Hf O O Hf O O O O O O O O O O Hf O O Hf Hf O O O O O O O O B O O B Ca O Ca Ca O O B O B O B O Ca B O Ca O O Ca", "tags": "000010011100010000011100110110011101101110000110110000111001101111001000221212122212212122222111211121122122221122122121122111222221111112111111111111111111111111111111111", "positions_angstrom": [[8.664, 9.329, 6.396], [10.185, 8.838, 6.335], [7.684, 6.596, 6.249], [7.259, 2.282, 8.674], [10.528, 7.706, 12.296], [2.057, 10.131, 6.317], [5.978, 1.662, 7.881], [2.775, 5.534, 11.478], [4.541, 7.49, 12.048], [2.83, 2.397, 9.215], [9.453, 3.037, 5.402], [3.985, 9.291, 7.792], [4.941, 5.082, 6.422], [9.968, 10.298, 9.624], [10.035, 4.465, 7.651], [1.264, 8.725, 8.38], [8.048, 9.364, 7.916], [1.68, 3.224, 8.448], [7.469, 8.053, 8.715], [3.476, 9.932, 12.683], [3.566, 7.31, 9.647], [1.942, 10.045, 12.24], [6.226, 5.941, 5.906], [8.746, 0.332, 5.785], [5.294, 4.382, 9.33], [3.99, 6.423, 10.936], [8.416, 2.32, 7.559], [9.173, 0.81, 10.619], [4.197, 3.21, 9.459], [5.539, 1.998, 6.335], [4.389, 0.881, 6.065], [6.618, 9.605, 17.211], [8.564, 10.764, 18.687], [7.792, 1.407, 9.943], [3.386, 0.126, 7.106], [2.354, 2.062, 10.717], [0.581, 4.953, 10.12], [2.026, 5.938, 6.269], [7.86, 8.044, 10.232], [4.713, 9.148, 11.962], [6.773, 3.716, 9.271], [6.88, 1.986, 5.412], [7.811, 8.13, 5.647], [4.512, 8.522, 9.093], [0.859, 4.606, 8.565], [10.194, 2.086, 10.837], [1.066, 2.204, 11.667], [1.22, 8.806, 6.759], [1.226, 5.091, 11.604], [5.208, 5.398, 10.597], [9.922, 4.499, 6.022], [8.8, 5.603, 5.626], [1.813, 5.718, 7.87], [5.887, 7.891, 8.574], [9.778, 10.689, 17.556], [1.118, 3.658, 12.378], [9.183, 8.005, 13.068], [4.932, 5.23, 8.025], [3.539, 5.602, 5.803], [1.827, 9.872, 10.648], [1.24, 0.952, 12.739], [0.9, 5.006, 5.506], [4.72, 9.518, 10.371], [0.626, 9.182, 9.778], [0.161, 7.927, 10.688], [0.485, 6.171, 12.531], [4.967, 3.49, 6.111], [1.839, 7.519, 6.016], [0.969, 5.623, 17.182], [8.409, 1.913, 5.988], [7.998, 6.759, 7.863], [3.024, 1.074, 8.35], [6.214, 5.603, 23.031], [7.326, 3.853, 22.741], [4.433, 0.336, 20.43], [10.047, 0.351, 22.543], [6.068, 3.878, 18.951], [7.656, 2.104, 24.555], [5.894, 5.619, 20.905], [4.848, 2.101, 24.507], [10.046, 3.846, 22.539], [3.55, 0.35, 24.13], [6.52, 1.611, 17.216], [2.078, 0.35, 22.738], [7.328, 0.355, 22.742], [4.564, 7.283, 20.497], [0.962, 2.1, 23.02], [3.205, 3.862, 18.859], [0.964, 9.1, 23.023], [2.406, 9.102, 24.553], [2.405, 2.103, 24.546], [8.802, 3.851, 24.128], [0.964, 5.599, 23.021], [9.77, 3.853, 20.435], [7.061, 5.455, 13.076], [5.993, 0.338, 19.054], [6.215, 9.105, 23.029], [5.724, 5.727, 17.151], [9.895, 7.442, 20.444], [3.937, 2.91, 15.706], [4.798, 0.353, 22.547], [1.908, 5.486, 19.025], [10.099, 7.085, 17.132], [8.801, 0.353, 24.13], [7.658, 5.602, 24.557], [2.074, 2.158, 19.209], [10.1, 2.102, 24.5], [4.848, 5.602, 24.506], [2.076, 7.35, 22.739], [6.212, 2.104, 23.03], [6.0, 9.014, 20.864], [9.946, 9.253, 16.872], [3.55, 7.35, 24.131], [3.548, 3.85, 24.13], [9.902, 10.802, 20.494], [10.045, 7.35, 22.539], [4.848, 9.1, 24.503], [0.651, 9.161, 20.889], [2.405, 5.6, 24.552], [0.66, 3.781, 19.002], [5.95, 2.136, 20.876], [8.804, 7.351, 24.131], [7.658, 9.107, 24.557], [8.689, 2.046, 20.629], [4.598, 3.956, 20.432], [3.436, 2.158, 20.742], [4.797, 7.351, 22.546], [10.1, 5.599, 24.496], [4.797, 3.851, 22.548], [2.077, 3.852, 22.735], [10.1, 9.096, 24.499], [8.531, 3.665, 18.678], [8.65, 9.137, 20.638], [8.688, 5.613, 20.324], [3.517, 9.001, 20.336], [7.194, 8.999, 19.183], [0.677, 5.62, 20.816], [7.326, 7.354, 22.746], [7.17, 2.194, 19.252], [7.497, 5.515, 18.62], [3.335, 5.678, 20.621], [0.748, 1.983, 20.855], [8.065, 0.865, 14.733], [1.806, 2.418, 16.946], [3.273, 0.612, 18.77], [8.828, 0.257, 12.069], [8.271, 3.121, 15.611], [1.076, 8.858, 12.953], [1.624, 8.176, 15.624], [0.58, 7.524, 15.285], [0.718, 7.407, 18.872], [2.882, 2.668, 16.314], [7.223, 7.524, 12.187], [0.513, 0.509, 18.618], [10.096, 3.762, 16.853], [9.637, 9.935, 14.081], [6.065, 9.498, 12.688], [2.52, 8.856, 16.157], [6.619, 4.303, 13.21], [6.15, 3.158, 13.477], [6.304, 0.334, 17.595], [3.725, 6.758, 18.304], [5.034, 6.573, 17.919], [8.573, 7.522, 18.694], [6.056, 3.574, 16.032], [8.517, 1.809, 15.563], [9.61, 1.388, 16.482], [6.884, 1.041, 12.864], [8.693, 5.69, 16.997], [5.926, 7.311, 18.832], [2.226, 9.174, 18.486]]}, "run_times": ["melt and quench of 2 cells with the learned potential PET-MAD, 64 runs (171 atoms): 2,069 to 6,524 s each on 4 vCPUs (AMD EPYC, Intel Xeon).", "r²SCAN relaxation, 128 runs (171 atoms): 123 to 849 s each on 16 vCPUs (AMD EPYC, Intel Xeon).", "HSE06 single point, 4 runs (171 atoms): 473 to 707 s each on 16 vCPUs (AMD EPYC)."]}